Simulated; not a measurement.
{"formula": "Ag2CdGeO4", "space_group": "I-4", "property": "lattice thermal conductivity", "of": {"temperature_K": 300}, "method": {"name": "harmonic phonons by finite displacements in r²SCAN", "program": "Our DFT code for the forces and phonopy 4.13 for the interpolation, with our own scripts for the force constants and sums", "known_error": "In our tests of r²SCAN, 11 of 136 crystals with a measured structure had an imaginary mode, and in 7 crystals whose lowest mode was at 20i to 73i cm⁻¹, VASP's lay within 9 cm⁻¹ of it."}, "notes": ["The electrons are smeared by 0.15 eV, which weakens any anomaly that comes from the Fermi surface.", "In a metal an imaginary mode can depend on the functional: in our test on a compound without moments, one of about 70i cm⁻¹ in r²SCAN was a real 75 in PBEsol.", "The k-points can move a metal's low modes far: in our tests a denser mesh raised one by half in one metal, and made a large imaginary one real in another.", "Wavevectors q are in the reciprocal axes of the conventional cell.", "The remaining notes are on the crystal's structure and ground state.", "r²SCAN puts Cu's and Ag's filled d levels too high, so such a compound's gap is typically 0.8 to 1.5 eV too narrow, and can close."], "caution": "Some of these results are doubtful; see the notes after them.", "values": {"conductivity_W_per_m_K": null}, "structure": {"cell": {"a": 5.94, "c": 6.317}, "sites": [["Ag", "2a", 0, 0, 0], ["Ag", "2c", 0, 0.5, 0.25], ["Cd", "2b", 0, 0, 0.5], ["Ge", "2d", 0, 0.5, 0.75], ["O", "8g", 0.1602, 0.3208, 0.5863]], "relaxed_in": "r²SCAN", "starting_structure": "a calculated one from the Alexandria database"}, "ground_state": {"method": "r²SCAN", "program": "our DFT code", "energy_above_hull_meV_per_atom": 72, "magnetic_order": "none"}, "notes_on_the_results": {"notes": ["No conductivity was calculated, since the Boltzmann equation needs every phonon to be real.", "The imaginary modes weren't calculated again with more k-points, although too few can make one where the bands are steep.", "There are imaginary modes at 3 of the 4 wavevectors that were calculated. The lowest calculated mode is 80i cm⁻¹ at the zone-boundary point q = (0, 0, 1). It has 87% of its kinetic energy on O. O moves furthest. So the crystal, as calculated, would distort at 0 K, unless zero-point motion prevents it. Heat can make such a structure stable, which harmonic phonons can't show."]}, "run_times": {"this_property": ["Our DFT code, r²SCAN single point (8 atoms, 864 k-points): 40 s on 4 vCPUs (AMD EPYC).", "Our DFT code, r²SCAN single point, 58 runs: from 20 s (8 atoms, 864 k-points) to 1.8 min (16 atoms, 432 k-points) on 16 vCPUs, summing to 37 min.", "phonopy, phonon spectrum and thermal properties from given force constants (8 atoms): 2 s on 4 vCPUs (AMD EPYC).", "phonopy, phonon density of states from given force constants (8 atoms): 2 s on 4 vCPUs (AMD EPYC).", "Together these used 9.9 vCPU-hours."]}}